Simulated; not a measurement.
{"property": "adsorption energy", "adsorbate": "InMe3", "adsorbate_name": "trimethylindium", "adsorbate_formula": "C3H9In", "surface": "TiN(111), with a full layer of O in the places of the next N", "series": ["Adsorption of the compounds MMe3 on TiN(111), with a full layer of O in the places of the next N, changing the central atom M", "Adsorption of InMe3 on TiN(111), changing how the surface is ended"], "definition": "The energy of the slab with one adsorbate, less those of the relaxed clean slab and the free adsorbate, so that a negative one means binding. It has no zero-point, thermal or spin–orbit term.", "method": "Plane-wave PAW DFT, with a dipole correction and Gaussian smearing of 0.2 eV, extrapolated to none. r²SCAN+rVV10 relaxed the slabs at a cutoff of 570 eV with a shifted 2×2 mesh, and their energies are single points with a shifted 3×3 mesh. rev-vdW-DF2 and vdW-DF2 each relaxed the lowest structure and its references again, with no search of its own (so a looser form may be lower in it) and with the slab scaled to its own lattice, at 510 eV (570 for vdW-DF2). The free adsorbate is in a box, at Γ with 0.01 eV of smearing, relaxed from a conformer that the learned potential OrbMol chose. The DFT code's cutoffs are the middle of a smooth edge, and its single points have its search for lower electronic states. The slab's runs have no spin.", "slab": "The slab was cut from the bulk crystal, with 7 atomic layers, of which 4 are Ti. The lowest 3 are held at the bulk's places. A held layer of O covers its back. Its cell has 48 Ti, 36 N and 24 O, and one adsorbate on one side, which is 1.08 per nm².", "search": "The learned potential PET-MAD with D3 and another learned potential proposed poses from 240 starts and 48 further moves. DFT took a few steps in 12 trials, and went on to relax 5. The search was for the whole molecule, and didn't look for its reactions, whose products may lie much lower. Starts were put in contact, so a barrier may lie between the gas and a structure here.", "known_errors": "This sort of face wasn't checked against measurements. On others r²SCAN+rVV10 mostly bound small adsorbates too strongly, with mean errors of 23% for atoms, radicals and CO on bare metals, 31% for other molecules there and 41% on bare conducting compounds. Against the RPA on its own structures, on Cu, Ru, Mo and TiN, r²SCAN+rVV10 bound molecules more strongly by 0.42 eV on average (44%, in 38 cases), and atoms and radicals by 0.45 eV (12%, in 17). rev-vdW-DF2 did so by 21% and 13%. In 70 random cases, two searches that were at least as thorough as this one differed by over 0.05 eV in five (by up to 1.2 eV, or about 50%), and in a sixth only one of them found a minimum with the molecule whole. So a lower structure is missed in a few per cent or more. In 25 cases, 1.3 to 2 times the area moved the energy by 0.02 eV on average (1%), and 0.19 at most. On ten metallic faces two more held layers moved CO's and O's energies by 0.06 eV on average (2%), and by 0.13 at most.", "notes": ["The full, ordered layer is an idealised ending."], "adsorption_energy_eV": {"r²SCAN+rVV10": -0.67, "rev-vdW-DF2": -0.56, "vdW-DF2": -0.6}, "agreement": "The 3 functionals agree on the sign. They span 0.11 eV, or 16% of r²SCAN+rVV10's value.", "lower_product_from_another_start": {"about": "So in r²SCAN+rVV10 the whole adsorbate is at best metastable. The barrier to this wasn't calculated and may be high, and other products may lie lower.", "binding": "It is split into C2H6In (bonded to the surface's O) and CH3 (bonded to the surface's Ti). Within the adsorbate 1 In–C bond opened. Within the slab 3 Ti–N bonds opened.", "energy_from_the_same_zero_eV": {"r²SCAN+rVV10": -1.43, "rev-vdW-DF2": -1.19, "vdW-DF2": -1.8}}, "log10_of_the_desorption_rate_per_s": {"about": "Only an estimate, which takes the binding energy for the barrier. Its prefactor of 1e16 per second is assumed, and could be off by two or three powers of ten. Each 0.1 eV of error in the energy is about another, and r²SCAN+rVV10 mostly binds too strongly, so the true rate is probably higher, and may lie outside the range. A reaction may come first.", "150 °C": {"r²SCAN+rVV10": 8, "range_over_the_functionals": [8, 9]}, "300 °C": {"r²SCAN+rVV10": 10, "range_over_the_functionals": [10, 11]}}, "in_r²SCAN+rVV10": {"geometry": {"about": "A bond here is a distance within 0.4 Å of the sum of two covalent radii, or 0.3 Å with H, and a partial one within about 0.7 Å.", "binding": "Its In is near enough to the surface's O for a long or partial bond.", "bonds_to_the_surface": {"adsorbate In (which had bonds to 3 C) to surface O (which had bonds to 3 Ti)": {"ang": [2.59], "bond_index_ICOBI": [0.18]}}, "height_of_its_lowest_In_over_the_outermost_O_ang": 2.64, "its_most_changed_bonds_free_and_adsorbed_ang": {"In–C": [[2.169, 2.18], [2.169, 2.18], [2.169, 2.18]]}, "angles_free_and_adsorbed_deg": {"at its bonded In": [[119.3, 120.0, 120.7], [118.6, 118.6, 118.7]]}, "largest_move_in_the_slab_but_for_H_ang": {"O": 0.05}, "shortest_distance_to_its_periodic_images_ang": 5.39}, "parts_of_the_energy_eV": {"straining_the_slab": 0.03, "straining_the_adsorbate": 0.06, "between_its_periodic_images_without_the_slab": 0.0, "joining_the_two_in_those_shapes": -0.76}, "rVV10's_term_within_the_whole_eV": -0.43, "bader_charges_e": {"net_on_the_adsorbate's_atoms": 0.09, "at_its_closest_bonds_before_and_after": {"adsorbate In (which had bonds to 3 C)": [1.23, 1.26], "surface O (which had bonds to 3 Ti)": [-1.19, -1.26]}}, "dipole_of_the_free_adsorbate_debye": 0.01, "work_function_clean_and_covered_eV": [5.64, 5.71], "other_relaxed_structures": [{"binding": "Its In is near enough to the surface's O for a long or partial bond.", "closest_bonds": ["adsorbate In (which had bonds to 3 C) to surface O (which had bonds to 3 Ti), 2.64 Å"], "energy_from_the_same_zero_eV": -0.64}], "structure": {"about": "In Å, from the slab's nearest atom, with z along the outward normal.", "cell_ang": [[10.347, 0.0, 0.0], [-5.174, 8.961, 0.0], [0.0, 0.0, 30.0]], "adsorbate": ["In 0.00 -0.01 2.59", "C -2.12 -0.44 2.85", "H -2.35 -0.27 3.90", "H -2.36 -1.47 2.60", "H -2.75 0.23 2.25", "C 0.69 2.05 2.85", "H 0.95 2.16 3.90", "H -0.09 2.77 2.60", "H 1.58 2.26 2.26", "C 1.43 -1.63 2.85", "H 2.45 -1.32 2.60", "H 1.40 -1.91 3.90", "H 1.17 -2.50 2.25"], "nearest_atoms_of_the_slab": ["O 0.00 0.00 0.00", "O -0.01 -2.99 -0.05", "O 2.59 1.49 -0.05", "O -2.59 1.50 -0.05", "O -2.59 -1.51 -0.06", "O -0.01 2.99 -0.06", "O 2.60 -1.49 -0.06", "O 2.59 -4.48 -0.05", "O -5.17 0.00 -0.05", "O 2.58 4.48 -0.05", "Ti 0.87 1.50 -0.99", "Ti -1.72 0.01 -0.99", "Ti 0.87 -1.49 -0.99", "Ti 0.87 -4.47 -0.98", "Ti -4.30 1.50 -0.97", "Ti 3.46 3.00 -0.98"]}}, "as_the_other_functionals_relaxed_it": {"rev-vdW-DF2": {"lattice_longer_by_percent": 0.1, "distance_from_its_In_to_O_ang": 2.69}, "vdW-DF2": {"lattice_longer_by_percent": 2.5, "binding": "No atom of it is within bonding distance of the surface, and it has no ordinary hydrogen bond.", "distance_from_its_In_to_O_ang": 2.81}}, "orbital_levels_from_the_vacuum_eV": {"about": "An empty level within 1.2 eV of the vacuum is left out.", "r²SCAN+rVV10": {"free_adsorbate": {"highest_filled": -6.04, "lowest_empty": -1.29}}}, "runs_below": "They are those on the slab with its adsorbate, and any that ran out of memory. The references' had like inputs, and are left out with their warnings. The first steps were stopped after six on purpose, which the DFT code can call a failure.", "run_times": ["relaxations with a learned potential, and not DFT (121 atoms): 30 s on one shared H100.", "search for poses with the learned potential PET-MAD-S 1.6.0 and D3 (121 atoms): 2,118 s on 16 vCPUs (AMD EPYC).", "r²SCAN+rVV10 first steps from several poses in the DFT code, 4 runs (121 atoms): 520 to 1,061 s each on 8 vCPUs (AMD EPYC).", "r²SCAN+rVV10 relaxation, 5 runs (121 atoms): 124 to 854 s each on 8 vCPUs (AMD EPYC).", "run in the DFT code that needed more memory, 2 runs: 558 to 1,032 s each on 8 vCPUs (AMD EPYC).", "r²SCAN+rVV10 single point (121 atoms): 1,295 s on 16 vCPUs (Intel Xeon).", "r²SCAN+rVV10 single point, 3 runs (121 atoms): 612 to 887 s each on 8 vCPUs (AMD EPYC).", "rev-vdW-DF2 relaxation, 2 runs (121 atoms): 331 to 431 s each on 8 vCPUs (AMD EPYC).", "rev-vdW-DF2 single point, 2 runs (121 atoms): 139 to 156 s each on 8 vCPUs (AMD EPYC).", "vdW-DF2 relaxation, 2 runs (121 atoms): 536 to 749 s each on 8 vCPUs (AMD EPYC).", "vdW-DF2 single point, 2 runs (121 atoms): 218 to 251 s each on 8 vCPUs (AMD EPYC)."]}